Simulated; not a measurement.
{"formula": "K2NpSnBr8", "space_group": "P2/m", "property": "electric field gradients and quadrupole couplings", "method": {"name": "r²SCAN+U (U = 1 eV on Np)", "program": "dft", "known_error": "In our tests on 74 crystals, none a known magnet or with a U, 83 quadrupole couplings lay typically 10% from the measured ones, but small ones can be far off, and in four salts with nearly degenerate d orbitals Fe's Mössbauer splittings were mostly 1.6 to 3 times too large."}, "notes": ["The gradients are for atoms at rest. Vzz is the tensor's principal value of largest size. A coupling is the size of eQVzz/h, for the isotope's tabulated quadrupole moment Q (Stone, IAEA, INDC(NDS)-0833, 2021). A site's number counts its element's sites in the structure's order.", "Spin–orbit coupling is left out, which can move the gradients at and beside Np and Sn. In our tests it moved some heavy elements' by next to nothing, and Bi's in Bi₂Se₃ by over half.", "The gradients are those of the magnetic state, whose order, uneven filling of the orbitals or slight distortion can give a site a gradient or an asymmetry that the structure's symmetry forbids. Where it makes a site's atoms differ, the largest is given. An NQR line leaves out the hyperfine field of that order, which would split it.", "The remaining notes are on the crystal's structure and ground state.", "The ground state's moments on neptunium are the spins alone, without the orbital moments that spin–orbit coupling brings. The real moments on neptunium, and their order, may be quite different, or they may vanish.", "r²SCAN+U can choose the wrong magnetic order, or give one to a crystal that really has none."], "caution": "Some of these results are doubtful; see the notes after them.", "values": {"sites": {"K": {"Vzz_1e21_V_per_m2": 1.31, "asymmetry": 0.84, "isotope": "39K", "quadrupole_coupling_size_MHz": 1.91, "highest_NQR_line_MHz": 1.06}, "Np": {"Vzz_1e21_V_per_m2": null}, "Sn": {"Vzz_1e21_V_per_m2": -16.5, "asymmetry": 0.17}, "Br1": {"Vzz_1e21_V_per_m2": 14.1, "asymmetry": 0.05, "Vzz_axis": "towards a neighbouring Np", "isotope": "79Br", "quadrupole_coupling_size_MHz": 105, "highest_NQR_line_MHz": 52.7}, "Br2": {"Vzz_1e21_V_per_m2": 16.0, "asymmetry": 0.07, "Vzz_axis": "towards a neighbouring Sn", "isotope": "79Br", "quadrupole_coupling_size_MHz": 120, "highest_NQR_line_MHz": 59.9}, "Br3": {"Vzz_1e21_V_per_m2": -15.2, "asymmetry": 0.53, "Vzz_axis": "at 87° to its shortest bond (to Np)", "isotope": "79Br", "quadrupole_coupling_size_MHz": 114, "highest_NQR_line_MHz": 59.4}}}, "structure": {"cell": {"a": 6.833, "b": 9.016, "c": 7.565, "beta": 91.71}, "sites": [["K", "2i", 0, 0.2539, 0], ["Np", "1g", 0.5, 0, 0.5], ["Sn", "1h", 0.5, 0.5, 0.5], ["Br", "2m", 0.2809, 0, 0.188], ["Br", "2n", 0.2634, 0.5, 0.184], ["Br", "4o", 0.2687, 0.2284, 0.6306]], "relaxed_in": "r²SCAN+U (U = 1 eV on Np)", "starting_structure": "a calculated one from the Alexandria database"}, "ground_state": {"method": "r²SCAN+U", "program": "dft", "energy_above_hull_meV_per_atom": 94, "magnetic_order": "ferromagnetic", "kind_of_order_is_decided_in_this_method": false}, "notes_on_the_results": {"notes": ["In 10²¹ V/m², Vzz comes out as +12.8 (asymmetry 0.01) at Np. That isn't given as a value, since the f shell may be partly filled, and this calculation can't be relied on for which of its orbitals are filled.", "By Löwdin's projections, Br1's p orbital along the axis of Vzz holds 1.71 electrons, and the two across it 1.86 each on average; Br2's p orbital along the axis of Vzz holds 1.74 electrons, and the two across it 1.94 each on average; Br3's p orbital along the axis of Vzz holds 1.87 electrons, and the two across it 1.73 each on average. These counts move charge from anions to cations, so they compare only between sites with like neighbours, and to about 0.03 electron. In our tests an imbalance of under 0.2 electron followed the gradient poorly.", "Where the asymmetry is near 1, Vzz's sign and axis say little.", "The remaining notes are on the crystal's structure and ground state.", "The magnetic order is undecided, since the lowest states are too close to rank with confidence.", "The electrons with a U may settle in several states, and this is the lowest that a search found in this cell."]}, "run_times": {"this_property": ["r²SCAN+U single point with electric field gradients (12 atoms, 90 k-points, spin-polarised): 37 s on 16 vCPUs (Intel Xeon).", "r²SCAN+U single point (12 atoms, 90 k-points, spin-polarised): 52 s on 16 vCPUs (Intel Xeon).", "Together these used 24 vCPU-minutes."]}}